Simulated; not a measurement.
{"formula": "Ba3CaCuSi6O17", "space_group": "Ama2", "property": "electric field gradients and quadrupole couplings", "method": {"name": "r²SCAN+U (U = 3 eV on Cu)", "program": "dft", "known_error": "In our tests on 74 crystals, none a known magnet or with a U, 83 quadrupole couplings lay typically 10% from the measured ones, but small ones can be far off, and in four salts with nearly degenerate d orbitals Fe's Mössbauer splittings were mostly 1.6 to 3 times too large."}, "notes": ["The gradients are for atoms at rest. Vzz is the tensor's principal value of largest size. A coupling is the size of eQVzz/h, for the isotope's tabulated quadrupole moment Q (Stone, IAEA, INDC(NDS)-0833, 2021). A site's number counts its element's sites in the structure's order.", "The gradients are those of the magnetic state, whose order, uneven filling of the orbitals or slight distortion can give a site a gradient or an asymmetry that the structure's symmetry forbids. Where it makes a site's atoms differ, the largest is given. An NQR line leaves out the hyperfine field of that order, which would split it.", "The remaining notes are on the crystal's structure and ground state.", "In our tests on ten oxides and oxychlorides of divalent Cu, the gap in r²SCAN with a U missed measured ones by 0.4 eV on average, and was from 1.0 too narrow to 0.4 too wide.", "r²SCAN+U can choose the wrong magnetic order, or give one to a crystal that really has none."], "caution": "Some of these results are doubtful; see the notes after them.", "values": {"sites": {"Ba1": {"Vzz_1e21_V_per_m2": -10.2, "asymmetry": 0.73, "isotope": "137Ba", "quadrupole_coupling_size_MHz": 58.0, "highest_NQR_line_MHz": 31.5}, "Ba2": {"Vzz_1e21_V_per_m2": -11.2, "asymmetry": 0.7, "isotope": "137Ba", "quadrupole_coupling_size_MHz": 63.8, "highest_NQR_line_MHz": 34.4}, "Ca": {"Vzz_1e21_V_per_m2": -0.47, "asymmetry": 0.16, "isotope": "43Ca", "quadrupole_coupling_size_MHz": 0.466, "highest_NQR_line_MHz": 0.1}, "Cu": {"Vzz_1e21_V_per_m2": -8.01, "asymmetry": 0.0, "Vzz_axis": "along a", "isotope": "63Cu", "quadrupole_coupling_size_MHz": 42.6, "highest_NQR_line_MHz": 21.3}, "Si1": {"Vzz_1e21_V_per_m2": -3.59, "asymmetry": 0.01}, "Si2": {"Vzz_1e21_V_per_m2": -3.52, "asymmetry": 0.23}, "Si3": {"Vzz_1e21_V_per_m2": 3.1, "asymmetry": 0.82}, "Si4": {"Vzz_1e21_V_per_m2": 3.25, "asymmetry": 0.93}, "O1": {"Vzz_1e21_V_per_m2": 7.06, "asymmetry": 0.63, "isotope": "17O", "quadrupole_coupling_size_MHz": 4.37, "highest_NQR_line_MHz": 1.23}, "O2": {"Vzz_1e21_V_per_m2": 3.7, "asymmetry": 0.15, "isotope": "17O", "quadrupole_coupling_size_MHz": 2.29, "highest_NQR_line_MHz": 0.685}, "O3": {"Vzz_1e21_V_per_m2": 3.49, "asymmetry": 0.34, "isotope": "17O", "quadrupole_coupling_size_MHz": 2.16, "highest_NQR_line_MHz": 0.634}, "O4": {"Vzz_1e21_V_per_m2": 5.48, "asymmetry": 0.95, "isotope": "17O", "quadrupole_coupling_size_MHz": 3.39, "highest_NQR_line_MHz": 0.905}, "O5": {"Vzz_1e21_V_per_m2": 5.75, "asymmetry": 0.72, "isotope": "17O", "quadrupole_coupling_size_MHz": 3.56, "highest_NQR_line_MHz": 0.985}, "O6": {"Vzz_1e21_V_per_m2": 7.45, "asymmetry": 0.25, "isotope": "17O", "quadrupole_coupling_size_MHz": 4.61, "highest_NQR_line_MHz": 1.37}, "O7": {"Vzz_1e21_V_per_m2": 3.62, "asymmetry": 0.26, "isotope": "17O", "quadrupole_coupling_size_MHz": 2.24, "highest_NQR_line_MHz": 0.662}, "O8": {"Vzz_1e21_V_per_m2": 3.66, "asymmetry": 0.09, "isotope": "17O", "quadrupole_coupling_size_MHz": 2.27, "highest_NQR_line_MHz": 0.679}, "O9": {"Vzz_1e21_V_per_m2": 8.09, "asymmetry": 0.25, "isotope": "17O", "quadrupole_coupling_size_MHz": 5.01, "highest_NQR_line_MHz": 1.48}, "O10": {"Vzz_1e21_V_per_m2": 8.76, "asymmetry": 0.13, "isotope": "17O", "quadrupole_coupling_size_MHz": 5.42, "highest_NQR_line_MHz": 1.62}}}, "structure": {"cell": {"a": 16.084, "b": 7.094, "c": 14.415}, "sites": [["Ba", "4b", 0.25, 0.0332, 0], ["Ba", "8c", 0.113, 0.2585, 0.254], ["Ca", "4a", 0, 0, 0.0084], ["Cu", "4a", 0, 0, 0.5316], ["Si", "4b", 0.25, 0.0194, 0.4218], ["Si", "4b", 0.25, 0.0389, 0.6269], ["Si", "8c", 0.0891, 0.2651, 0.8796], ["Si", "8c", 0.0943, 0.2843, 0.6664], ["O", "4b", 0.25, 0.1289, 0.5222], ["O", "4b", 0.25, 0.1725, 0.3427], ["O", "4b", 0.25, 0.3167, 0.1351], ["O", "8c", 0.0057, 0.3049, 0.9384], ["O", "8c", 0.0097, 0.1933, 0.6268], ["O", "8c", 0.0746, 0.3511, 0.7745], ["O", "8c", 0.1084, 0.0442, 0.884], ["O", "8c", 0.1203, 0.4671, 0.6091], ["O", "8c", 0.1671, 0.123, 0.6777], ["O", "8c", 0.1692, 0.3804, 0.9233]], "relaxed_in": "r²SCAN+U (U = 3 eV on Cu)", "starting_structure": "a calculated one from the Materials Project"}, "ground_state": {"method": "r²SCAN+U", "program": "dft", "energy_above_hull_meV_per_atom": 8, "magnetic_order": "ferromagnetic", "kind_of_order_is_decided_in_this_method": false}, "notes_on_the_results": {"notes": ["Among the atoms of Cu, Vzz lies along 2 different directions.", "By Löwdin's projections, Cu's d orbitals hold 9.25 electrons, and dxy + dx²−y² − (dxz + dyz)/2 − dz² is −0.65, with z along the axis of Vzz. These counts move charge from anions to cations, so they compare only between sites with like neighbours, and to about 0.03 electron. A positive imbalance makes Vzz more positive, but uneven p orbitals, which aren't counted, often outweigh it.", "Where the asymmetry is near 1, Vzz's sign and axis say little.", "The remaining notes are on the crystal's structure and ground state.", "The magnetic order is undecided, since the lowest states are too close to rank with confidence. The spins lie 7.1 Å or more apart and hardly couple, so they would be paramagnetic at all but the lowest temperatures.", "The electrons with a U may settle in several states, and this is the lowest that a search found in this cell."]}, "run_times": {"this_property": ["r²SCAN+U single point with electric field gradients (56 atoms, 81 k-points, spin-polarised): 2.8 min on 16 vCPUs (AMD EPYC).", "r²SCAN+U single point (56 atoms, 81 k-points, spin-polarised): 4.2 min on 16 vCPUs (AMD EPYC).", "Together these used 1.9 vCPU-hours."]}}